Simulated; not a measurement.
{"formula": "Ti2Pd2GaBi", "space_group": "I-42d", "property": "refractive index and optical absorption", "method": {"name": "r²SCAN by independent particles, moved to HSE06's gap, without excitons, local fields, phonons or spin–orbit coupling", "program": "dft", "known_error": "In our tests on 54 crystals with direct gaps over 1.2 eV, it missed the refractive index measured below the gap by 3% on average, while Abbe numbers were about a quarter too high, and absorption near the edge was often only half the measured."}, "notes": ["If p, d or f levels of Bi form a band edge, spin–orbit coupling mixes them, which can brighten a weak or forbidden transition, though not one that parity forbids.", "The onsets share the error of HSE06's gap. In our tests on nine compounds of Pd, Pt or Ir without moments, none an oxide, fluoride or chloride, HSE06 missed the measured gap by 0.3 eV on average, either way.", "The remaining notes are on the crystal's structure and ground state.", "Without spin–orbit coupling, the gap in r²SCAN of a compound of Pb, Bi or Po can be far wider than the real one, as it is in PbTe and Bi₂Te₃."], "values": {"refractive_index_at_long_wavelengths": 4.78, "electronic_permittivity": 22.9, "refractive_index_at_589_nm": 4.85, "refractive_index_at_589_nm_by_polarisation": {"across c": 5.01, "along c": 4.54}, "birefringence_at_long_wavelengths": 0.021, "birefringence_at_589_nm": 0.465, "abbe_number": null, "onset_of_direct_absorption_at_1_per_μm_eV": 1.09, "onset_above_band_gap_eV": 0.4, "onset_of_direct_absorption_at_10_per_μm_eV": 1.38, "direct_absorption_at_589_nm_per_μm": 72, "efficiency_of_an_ideal_solar_cell_0.5_μm_thick_by_direct_absorption_percent": 16.6}, "structure": {"cell": {"a": 6.145, "c": 12.204}, "sites": [["Ti", "8c", 0, 0, 0.2426], ["Pd", "8d", 0.2318, 0.25, 0.125], ["Ga", "4a", 0, 0, 0], ["Bi", "4b", 0, 0, 0.5]], "relaxed_in": "r²SCAN", "starting_structure": "a calculated one from the Open Quantum Materials Database"}, "ground_state": {"method": "r²SCAN", "program": "dft", "energy_above_hull_meV_per_atom": 36, "magnetic_order": "none"}, "notes_on_the_results": {"notes": ["Every transition is moved up by 0.16 eV, which makes the least direct gap 0.69 eV, as in HSE06. That is also its band gap.", "The transition across r²SCAN's least direct gap, at Γ, is forbidden or nearly so: its Kane energy 2|p|²/m is under 0.01 eV. The first transition at that point whose mean Kane energy is 1 eV or more lies 1.39 eV higher.", "Direct absorption that is under 1 per μm, but can still matter in a thick piece, begins at the least direct gap of 0.69 eV.", "The polarisations' onsets lie close together: their spread, from where one reaches 1 per μm to where all do, is 0.01 eV.", "Up to 8 eV, the mean ε₂, smoothed by 0.1 eV, has peaks of 34 at 1.8 eV and 5.2 at 7.5 eV.", "Light of 589 nm lies above the direct gap, so the index there is the real part of a complex one, which we haven't tested and which can change fast with the wavelength. The mean index doesn't rise from 656 nm to 486, where it is 5.20 and 3.62, so it has no Abbe number.", "Sunlight (AM1.5G) offers 61.0 mA/cm² above the band gap of 0.69 eV, of which a film 500 nm thick on a mirror, with no reflection at its front, absorbs 44.5. With only the radiative loss of a perfect absorber with that gap, a film's efficiency would be 16.6%."]}, "run_times": {"this_property": ["HSE06 single point with band energies (12 atoms, 75 k-points, bands at 4 k-points): 31 s on 16 vCPUs (AMD EPYC).", "r²SCAN single point with independent-particle optics (12 atoms, 147 k-points, 174 bands, k·p interpolation between the k-points): 1.9 min on 4 vCPUs (AMD EPYC).", "r²SCAN single point with independent-particle optics (12 atoms, 147 k-points, 1 k-point for the optics, 58 empty bands): 40 s on 4 vCPUs (AMD EPYC).", "Together these used 18 vCPU-minutes."]}}